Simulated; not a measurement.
{"formula": "Y6Ru2Al", "space_group": "Immm", "property": "orbital make-up of the electronic states", "method": {"name": "r²SCAN, with Löwdin's projections of the states", "program": "our DFT code", "known_error": "In our tests on 61 crystals, our DFT code and VASP agreed within 0.05 eV on a centre and 1 point on a share nine times in ten, but another choice of orbitals often changes a share by 10 to 60% of itself, and typically moves a centre by 0.1 eV, or by 0.3 for an early metal's d and 0.7 for a metal's p."}, "notes": ["Our DFT code projects the states on free atoms' orbitals, made orthogonal by Löwdin's method, and our own script averages over energy, so counts and shares are approximate.", "A shell's centre is the mean energy of the middle 80% of its filled states, over all its element's atoms, and its marks are the means around their 10% and 90% points. Its count includes its share of the bonds, so a formally empty shell has one too.", "Energies are from the Fermi level, and states are counted down to −12 eV, or −17 for Y 4d and Al 3p. A shell may have gaps between its marks, so its centre is a mean and needn't be a level. Weight in a distant band can pull a mark far out, and the centre too.", "Densities of states are of both spins, and are converged to about 5%, except beside narrow peaks and in dips. Those at the Fermi level are averaged over about 0.1 eV, so beside a steep edge they take in its tail.", "The rest of the states lies in shells that aren't named, such as most elements' outer s, or in no orbital, as between the atoms. Most metals' empty p shells aren't projected on, so their neighbours' counts and shares take in part of that weight.", "The d shell of Y is wide enough to take in part of the neighbours' states, so its weight in the filled states and at the Fermi level can be too high."], "values": {"filled_shells": {"Y 4d": {"electrons_per_atom": 2.0, "centre_eV": -1.57, "lower_mark_eV": -3.1, "upper_mark_eV": -0.3}, "Ru 4d": {"electrons_per_atom": 7.6, "centre_eV": -1.98, "lower_mark_eV": -2.9, "upper_mark_eV": -0.8}, "Al 3p": {"electrons_per_atom": 2.5, "centre_eV": -1.65, "lower_mark_eV": -3.3, "upper_mark_eV": -0.4}}, "states_at_the_fermi_level_per_eV_per_atom": 0.86, "mean_states_per_eV_per_atom_in_ranges_from_the_fermi_level": {"−1.5 to 0 eV": 0.91, "−0.3 to 0 eV": 0.82, "0 to 0.3 eV": 0.81, "0 to 1.5 eV": 0.99}, "shares_at_the_fermi_level_percent": {"Y 4d": 65, "Ru 4d": 15, "Al 3p": 6, "the rest": 15}, "states_at_the_fermi_level_per_eV_per_atom_of_its_element": {"Y 4d": 0.83, "Ru 4d": 0.59, "Al 3p": 0.42}}, "structure": {"cell": {"a": 9.359, "b": 9.495, "c": 10.36}, "sites": [["Y", "8l", 0, 0.3029, 0.2411], ["Y", "8m", 0.1857, 0, 0.1713], ["Y", "8n", 0.2823, 0.3191, 0], ["Ru", "4g", 0, 0.1836, 0], ["Ru", "4i", 0, 0, 0.3752], ["Al", "2b", 0, 0.5, 0.5], ["Al", "2d", 0.5, 0, 0.5]], "relaxed_in": "r²SCAN", "starting_structure": "a calculated one from the Alexandria database"}, "ground_state": {"method": "r²SCAN", "program": "our DFT code", "energy_above_hull_meV_per_atom": 22, "magnetic_order": "none"}, "notes_on_the_results": {"notes": ["Within 1.5 eV of the Fermi level the density of states, per eV and atom and averaged over about 0.1 eV, is highest (1.74) at +1.40 eV. Within 1.5 eV of the Fermi level it is lowest (0.56) at +0.75 eV."]}, "run_times": {"this_property": ["Our DFT code, r²SCAN single point with density of states (18 atoms, 6×6×6 k-mesh, 10×10×10 k-mesh for the density of states): 2.0 min on 16 vCPUs (Intel Xeon)."]}}